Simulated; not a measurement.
{"material": "amorphous Si₅₆Al₃₂Zr₁₂ oxide", "nominal_atomic_percent": {"Al": 11.27, "O": 64.79, "Si": 19.72, "Zr": 4.23}, "how_its_cells_were_made": "The learned potential PET-MAD-S 1.6 cooled 6 melts of about 100 atoms (starting temperature 4000 to 4500 K) at 88 to 99 K/ps, with its pressure corrected to DFT's, to 45% of their starting temperature, and then to 300 K in a few ps. VASP, in r²SCAN+rVV10 without spin, then relaxed each glass's atoms and volume at 0 K. Springs kept the hot anions from pairing. So fast a quench leaves more disorder than a real glass has, and the composition may really crystallise or unmix.", "cells": 6, "density": {"method": "The volume that VASP's r²SCAN+rVV10 gave after the learned potential's quench.", "known_error": "It was 4% from the measured density (root mean square) in 45 oxide glasses and dense films.", "g_per_cm3": 2.78}, "thermal_conductivity": {"method": "Calculated by the harmonic theory of Allen and Feldman, in r²SCAN+rVV10 without spin, by our plane-wave PAW DFT code. That relaxed each cell's atoms again at its volume, to 0.003 eV/Å, and found its force constants by perturbation theory, at 500 eV and Γ. They were interpolated to 4×4×4 wavevectors, with the long-ranged forces of the Born charges. A mode's diffusivity sums its couplings to the others by the heat flux, and we gave that sum's delta function a Gaussian's standard deviation of 1.4 to 1.5 meV, which is four spacings of the lower half of the modes. The modes have Bose–Einstein statistics, and the structure is frozen at every temperature. Anharmonicity, the long free paths of sound waves, any electrons' heat and a film's interfaces are left out.", "known_error": "It usually reads low, and it failed its check on films. For about 55 bulk oxide glasses at room temperature, it gave a median 0.8 of the measured value, and 0.65 to 1.1 for eight in ten. About a quarter of those were measured as diffusivities, which we multiplied by our own heat capacities. For 19 oxide and nitride films the median was 0.8 too, but that range was 0.5 to 1.6, and it predicted the changes between one laboratory's films no better than assuming none. In–Zn and In–Ga–Zn oxides read 0.45 to 0.75, and no oxide of Hf or Zr could be checked. Other temperatures are nearly unchecked, and the cold values can be much lower still, as Si₃N₄'s was at 100 K.", "numerical_tests": "In tests on three to fourteen oxide cells each, other k-points, a higher cutoff or HSE06 moved the value at 300 K by under 2%. Twice the atoms moved Al₂O₃'s by 2%, and SiO₂'s by −1 ± 8%. VASP's force constants, with our own sum, agreed within 3% in two cells.", "at_300_k_w_per_m_k": 0.891, "its_standard_error_over_the_cells": 0.01, "by_cell_at_300_k_w_per_m_k": {"1": 0.93, "2": 0.864, "3": 0.927, "4": 0.876, "5": 0.896, "6": 0.853}, "thermal_diffusivity_at_300_k_mm2_per_s": 0.467, "by_temperature_w_per_m_k": {"100 K": 0.436, "150 K": 0.611, "200 K": 0.735, "250 K": 0.824, "300 K": 0.891, "400 K": 0.982, "500 K": 1.04, "600 K": 1.07}}, "minimum_thermal_conductivity": {"method": "Cahill and Pohl's formula, for comparison, with the speeds of sound from Voigt's averages of VASP's r²SCAN+rVV10 elastic constants. For those a learned potential proposed how the ions follow a strain.", "known_error": "For about 75 oxides and nitrides, the value at 300 K was a median 1.0 times the measured one, and 0.7 to 1.6 for eight in ten. Such cells' Young's moduli average about a fifth under the measured ones, so the speeds are probably a tenth low.", "longitudinal_and_transverse_speeds_km_per_s": [6.05, 3.49], "at_300_k_w_per_m_k": 1.1, "at_high_temperature_w_per_m_k": 1.3}, "thermodynamics": {"method": "Our harmonic sums over the same r²SCAN+rVV10 modes of our DFT code, at constant volume.", "known_error": "They weren't checked against measurements. They leave out anharmonicity, expansion, the glass transition and the configurational entropy.", "heat_capacity_j_per_g_k": {"100 K": 0.243, "150 K": 0.386, "200 K": 0.507, "250 K": 0.606, "300 K": 0.687, "400 K": 0.807, "500 K": 0.885, "600 K": 0.938}, "vibrational_entropy_at_300_k_j_per_k_and_mole_of_atoms": 14.8, "zero_point_energy_mev_per_atom": 96.0}, "vibrations": {"method": "Our sums over the same harmonic r²SCAN+rVV10 modes and Allen–Feldman diffusivities of our DFT code, with the cells pooled. A participation ratio is 1 where all atoms share a mode's energy equally.", "known_error": "They weren't checked against measurements. In four cells of various glasses, VASP's wavenumbers agreed within about 5 cm⁻¹ (root mean square). So small a cell describes the lowest band poorly, and overstates a localised mode's participation ratio.", "columns": ["per cent of the modes", "their mean diffusivity in mm²/s", "per cent of the conductivity at 300 K", "their mean participation ratio at Γ", "per cent of the infrared intensity at Γ, by the Born charges of every cell"], "by_wavenumber_per_cm": {"0 to 100": [5.5, 0.883, 16.3, 0.38, 0.2], "100 to 200": [12.8, 0.668, 28.0, 0.45, 1.3], "200 to 300": [13.4, 0.527, 21.5, 0.46, 2.8], "300 to 400": [13.4, 0.395, 14.4, 0.45, 6.4], "400 to 500": [11.1, 0.301, 7.9, 0.43, 10.2], "500 to 600": [8.1, 0.293, 4.7, 0.34, 7.3], "600 to 700": [6.8, 0.245, 2.7, 0.3, 6.7], "700 to 800": [7.1, 0.217, 2.0, 0.25, 9.0], "800 to 900": [4.8, 0.158, 0.8, 0.15, 11.3], "900 to 1000": [5.0, 0.163, 0.6, 0.12, 14.8], "1000 to 1100": [6.1, 0.173, 0.6, 0.15, 16.1], "1100 to 1200": [4.8, 0.27, 0.6, 0.13, 11.4], "1200 to 1300": [1.1, 0.179, 0.1, 0.05, 2.3]}}, "dielectric_response": {"method": "Perturbation theory in r²SCAN+rVV10 by our DFT code, on a shifted 2×2×2 mesh, with the ions' part from the harmonic modes at Γ. One soft mode can dominate that part in a cell, so these are medians over every cell.", "known_error": "These weren't themselves checked against measurements. In 356 oxide cells both constants were a median 2% above those of a method in VASP, whose static constant erred by about 25% against measured oxides. That one was 1.6 to 1.8 times too high for five of nine films with much La or Zr, and only 0.4 to 0.6 of the four highest measured constants, those of Nb₂O₅, SrTa₂O₆, LaLuO₃ and a bismuth borate.", "electronic_dielectric_constant": 2.54, "static_dielectric_constant": 6.22, "mean_born_charges_e": {"Al": 2.74, "O": -1.76, "Si": 3.28, "Zr": 4.32}}, "run_times": ["r²SCAN+rVV10 relaxation, perturbation theory with a field and Allen–Feldman sums in our DFT code, 6 runs (97 to 102 atoms): 406 to 502 s each on 16 vCPUs (AMD EPYC)."]}